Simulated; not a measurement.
{"material": "monolayer PbI₂ on Pd(110)", "family": "contacts to monolayer semiconductors", "design": {"channel": "PbI2", "contact": "Pd", "face": "(110)"}, "system": "monolayer PbI₂ on Pd(110)", "channel": "PbI₂", "contact": "Pd", "contact_structure": "fcc", "contact_face": "(110)", "method": "One unstrained sheet on a slab of the contact, relaxed in r²SCAN+rVV10 by our DFT code, with 0.1 eV of Gaussian smearing, from a structure that the learned potential PET-MAD had chosen and relaxed. The Fermi level and the electrostatic potential are from r²SCAN+rVV10 single points in our DFT code. The work of separation is from r²SCAN+rVV10 single points on the whole and its two parts, in our DFT code. The free sheet's HSE06 band edges, from our DFT code, with spin–orbit shifts from HSE06 runs with and without the coupling in our DFT code, are placed by the electrostatic potential at the sheet's innermost atoms. The values are the cells' weighted mean. The check against measurements used spin–orbit shifts from r²SCAN+rVV10 in VASP, and wasn't repeated with the shifts that are used here.", "check_against_measurements": {"summary": "Against published spectra of 18 monolayers on clean conductors (such as those of Bruix et al.), hole barriers were 0.20 eV off (root mean square, and 0.64 at worst), and the change from one channel to another 0.13 eV off, while three monolayer transistors' electron barriers (Xing et al. and Liu et al.) were 0.16 to 0.63 eV under the calculated ones. The change from one contact to another is much less sure: in those spectra it was 0.23 eV off, no better than predicting no change (0.20), and in devices, mostly of thicker flakes that were calculated as one sheet, it was 0.34 eV off against 0.42, a gain that rests on one laboratory's series, with only 5 of 14 large calculated changes measured at half their size or more. One more measured contact gave no result, as its relaxation didn't settle. A later comparison, with one spectrum each of MoSSe, WSSe, PtTe₂, phosphorene, arsenene and PbI₂ (such as that of Sakano et al.), was worse: their hole barriers were 0.38 eV off (0.73 for phosphorene), and a change of channel 0.41 eV, against 0.73 for predicting none. Beyond those, only the dichalcogenides of Mo and W, PtSe₂, InSe and GaSe were compared. The other properties, the metallic compounds and most of the other contacts weren't.", "properties": {"electron barrier": {"bar": "missed, with an error of 0.23 eV in a change of contact in spectra, against 0.20 for predicting no change, though it met the bar in devices and, over all the spectra, for a change of channel", "least_change_taken_as_resolved": "0.45 eV"}, "hole barrier": {"bar": "missed, with an error of 0.23 eV in a change of contact in spectra, against 0.20 for predicting no change, though it met the bar in devices and, over all the spectra, for a change of channel", "least_change_taken_as_resolved": "0.45 eV"}}, "failed": {"a barrier's change between two contacts, against spectra": "an error in a change of 0.23 eV, against a bar of 0.40 and 0.20 for predicting no change, though it beat that against devices"}}, "limits": "This is an ideal, clean and static contact to an undoped sheet, unlike a metal that is evaporated straight onto one. The free sheet's edges are moved rigidly, which leaves out the contact's screening of the gap and the mixing of their states. Barriers read from transistors can be far lower. Only pure Fe, Co and Ni have spin, and no charge density wave is looked for, though a contact's free top layer can relax into one. The sheet can shift one thin slab's work function by up to about 0.3 eV.", "caution": "Some of these results are doubtful; see the notes after them.", "definitions": "The electron barrier is the sheet's conduction edge less the Fermi level, and the hole barrier the Fermi level less its valence edge. The spacing is between the two facing planes of atoms. The work of separation parts the two without letting either relax.", "free_sheet": {"structure": "1T", "lattice_A": [4.556, 4.556], "ionisation_energy_eV": 6.732, "electron_affinity_eV": 4.278}, "values": {"electron_barrier_eV": 0.538, "hole_barrier_eV": 1.916, "work_function_of_slab_underside_eV": 4.83, "vacuum_level_change_on_adding_sheet_eV": -0.122, "rigid_work_of_separation_J_per_m2": 1.375, "spacing_between_outer_planes_A": 2.105}, "cells": [{"contact_thickness": "6 planes", "contact_strains": [0.0144, -0.0061], "area_A2": 107.84, "weight": 0.5, "values": {"electron_barrier_eV": 0.124, "hole_barrier_eV": 2.33, "work_function_of_slab_underside_eV": 4.785, "vacuum_level_change_on_adding_sheet_eV": -0.446, "rigid_work_of_separation_J_per_m2": 0.974, "spacing_between_outer_planes_A": 2.158}, "largest_force_eV_per_A": 0.022, "structure_from_learned_potential": {"cell_A": [[-9.111, 0.0, 0.0], [2.278, -11.836, 0.0], [0.0, 0.0, 26.887]], "symbols": ["I", "Pb", "I", "I", "Pb", "I", "I", "Pb", "I", "I", "Pb", "I", "I", "Pb", "I", "I", "Pb", "I", "Pd", "Pd", "Pd", "Pd", "Pd", "Pd", "Pd", "Pd", "Pd", "Pd", "Pd", "Pd", "Pd", "Pd", "Pd", "Pd", "Pd", "Pd", "Pd", "Pd", "Pd", "Pd", "Pd", "Pd", "Pd", "Pd", "Pd", "Pd", "Pd", "Pd", "Pd", "Pd", "Pd", "Pd", "Pd", "Pd", "Pd", "Pd", "Pd", "Pd", "Pd", "Pd", "Pd", "Pd", "Pd", "Pd", "Pd", "Pd", "Pd", "Pd", "Pd", "Pd", "Pd", "Pd", "Pd", "Pd", "Pd", "Pd", "Pd", "Pd"], "positions_A": [[-11.155, -10.756, 19.866], [-11.23, -8.066, 18.124], [-9.106, -9.448, 16.063], [-13.608, -6.664, 19.79], [-13.512, -4.06, 17.875], [-11.163, -5.502, 16.118], [-6.51, -10.556, 19.807], [-6.738, -7.992, 17.829], [-4.349, -9.18, 15.995], [-8.896, -6.71, 19.887], [-8.883, -4.122, 17.996], [-6.674, -5.342, 15.851], [-11.189, -2.845, 19.831], [-11.046, -0.176, 18.066], [-8.86, -1.547, 15.972], [-6.62, -2.691, 19.775], [-6.616, -0.07, 17.827], [-4.175, -1.347, 16.056], [-0.027, 0.041, 13.833], [-2.504, -1.207, 13.834], [-0.91, -4.733, 13.802], [0.682, -8.243, 13.805], [-5.02, -2.418, 13.789], [-3.427, -5.906, 13.81], [-1.818, -9.472, 13.843], [-7.532, -3.542, 13.876], [-5.903, -7.111, 13.876], [-4.309, -10.709, 13.825], [-6.373, -9.468, 12.474], [0.224, -10.65, 12.454], [-0.451, -2.363, 12.457], [1.147, -5.921, 12.45], [-4.55, -0.009, 12.453], [-2.955, -3.552, 12.437], [-1.378, -7.106, 12.444], [-7.073, -1.185, 12.466], [-5.479, -4.741, 12.444], [-3.878, -8.294, 12.461], [-5.922, -7.102, 11.088], [0.683, -8.285, 11.088], [-9.112, 0.0, 11.088], [-7.517, -3.551, 11.088], [-1.822, -9.469, 11.088], [-2.506, -1.184, 11.088], [-0.911, -4.734, 11.088], [-4.328, -10.652, 11.088], [-5.011, -2.367, 11.088], [-3.417, -5.918, 11.088], [-5.467, -4.734, 9.688], [-7.972, -5.918, 9.688], [-6.378, -9.469, 9.688], [-7.061, -1.184, 9.688], [-1.367, -7.102, 9.688], [0.228, -10.652, 9.688], [-0.456, -2.367, 9.688], [-3.872, -8.285, 9.688], [-4.556, 0.0, 9.688], [-2.961, -3.551, 9.688], [-5.011, -2.367, 8.27], [-7.517, -3.551, 8.27], [-5.922, -7.102, 8.27], [-4.328, -10.652, 8.27], [-0.911, -4.734, 8.27], [0.683, -8.285, 8.27], [-9.112, 0.0, 8.27], [-3.417, -5.918, 8.27], [-1.822, -9.469, 8.27], [-2.506, -1.184, 8.27], [-4.556, 0.0, 7.0], [-7.061, -1.184, 7.0], [-5.467, -4.734, 7.0], [-3.872, -8.285, 7.0], [-0.456, -2.367, 7.0], [-7.972, -5.918, 7.0], [-6.378, -9.469, 7.0], [-2.961, -3.551, 7.0], [-1.367, -7.102, 7.0], [0.228, -10.652, 7.0]]}, "structure_after_dft": {"cell_A": [[-9.111, 0.0, 0.0], [2.278, -11.836, 0.0], [0.0, 0.0, 26.887]], "symbols": ["I", "Pb", "I", "I", "Pb", "I", "I", "Pb", "I", "I", "Pb", "I", "I", "Pb", "I", "I", "Pb", "I", "Pd", "Pd", "Pd", "Pd", "Pd", "Pd", "Pd", "Pd", "Pd", "Pd", "Pd", "Pd", "Pd", "Pd", "Pd", "Pd", "Pd", "Pd", "Pd", "Pd", "Pd", "Pd", "Pd", "Pd", "Pd", "Pd", "Pd", "Pd", "Pd", "Pd", "Pd", "Pd", "Pd", "Pd", "Pd", "Pd", "Pd", "Pd", "Pd", "Pd", "Pd", "Pd", "Pd", "Pd", "Pd", "Pd", "Pd", "Pd", "Pd", "Pd", "Pd", "Pd", "Pd", "Pd", "Pd", "Pd", "Pd", "Pd", "Pd", "Pd"], "positions_A": [[-11.144, -10.759, 19.824], [-11.24, -8.039, 18.132], [-9.194, -9.435, 16.025], [-13.695, -6.689, 19.733], [-13.5, -4.054, 17.895], [-11.203, -5.47, 16.079], [-6.46, -10.496, 19.676], [-6.764, -7.976, 17.594], [-4.285, -9.117, 15.914], [-8.84, -6.7, 19.806], [-8.874, -4.122, 17.896], [-6.604, -5.252, 15.791], [-11.149, -2.838, 19.812], [-11.009, -0.179, 18.014], [-8.852, -1.491, 15.949], [-6.662, -2.633, 19.698], [-6.568, -0.018, 17.691], [-4.127, -1.413, 16.031], [-0.018, -0.004, 13.788], [-2.52, -1.179, 13.809], [-0.906, -4.739, 13.792], [0.692, -8.265, 13.794], [-5.031, -2.397, 13.761], [-3.424, -5.928, 13.78], [-1.827, -9.484, 13.82], [-7.53, -3.557, 13.842], [-5.924, -7.094, 13.871], [-4.338, -10.689, 13.808], [-6.374, -9.464, 12.492], [0.223, -10.641, 12.472], [-0.459, -2.372, 12.477], [1.143, -5.928, 12.472], [-4.559, -0.006, 12.47], [-2.958, -3.554, 12.47], [-1.371, -7.11, 12.471], [-7.074, -1.188, 12.48], [-5.478, -4.745, 12.466], [-3.882, -8.296, 12.482], [-5.922, -7.102, 11.08], [0.683, -8.285, 11.08], [-9.112, 0.0, 11.08], [-7.517, -3.551, 11.08], [-1.822, -9.469, 11.08], [-2.506, -1.184, 11.08], [-0.911, -4.734, 11.08], [-4.328, -10.652, 11.08], [-5.011, -2.367, 11.08], [-3.417, -5.918, 11.08], [-5.467, -4.734, 9.726], [-7.972, -5.918, 9.726], [-6.378, -9.469, 9.726], [-7.061, -1.184, 9.726], [-1.367, -7.102, 9.726], [0.228, -10.652, 9.726], [-0.456, -2.367, 9.726], [-3.872, -8.285, 9.726], [-4.556, 0.0, 9.726], [-2.961, -3.551, 9.726], [-5.011, -2.367, 8.294], [-7.517, -3.551, 8.294], [-5.922, -7.102, 8.294], [-4.328, -10.652, 8.294], [-0.911, -4.734, 8.294], [0.683, -8.285, 8.294], [-9.112, 0.0, 8.294], [-3.417, -5.918, 8.294], [-1.822, -9.469, 8.294], [-2.506, -1.184, 8.294], [-4.556, 0.0, 7.052], [-7.061, -1.184, 7.052], [-5.467, -4.734, 7.052], [-3.872, -8.285, 7.052], [-0.456, -2.367, 7.052], [-7.972, -5.918, 7.052], [-6.378, -9.469, 7.052], [-2.961, -3.551, 7.052], [-1.367, -7.102, 7.052], [0.228, -10.652, 7.052]]}}, {"contact_thickness": "7 planes", "contact_strains": [0.0144, -0.0061], "area_A2": 107.84, "weight": 0.5, "values": {"electron_barrier_eV": 0.952, "hole_barrier_eV": 1.502, "work_function_of_slab_underside_eV": 4.876, "vacuum_level_change_on_adding_sheet_eV": 0.202, "rigid_work_of_separation_J_per_m2": 1.775, "spacing_between_outer_planes_A": 2.051}, "largest_force_eV_per_A": 0.048, "structure_from_learned_potential": {"cell_A": [[-9.111, 0.0, 0.0], [2.278, -11.836, 0.0], [0.0, 0.0, 28.27]], "symbols": ["I", "Pb", "I", "I", "Pb", "I", "I", "Pb", "I", "I", "Pb", "I", "I", "Pb", "I", "I", "Pb", "I", "Pd", "Pd", "Pd", "Pd", "Pd", "Pd", "Pd", "Pd", "Pd", "Pd", "Pd", "Pd", "Pd", "Pd", "Pd", "Pd", "Pd", "Pd", "Pd", "Pd", "Pd", "Pd", "Pd", "Pd", "Pd", "Pd", "Pd", "Pd", "Pd", "Pd", "Pd", "Pd", "Pd", "Pd", "Pd", "Pd", "Pd", "Pd", "Pd", "Pd", "Pd", "Pd", "Pd", "Pd", "Pd", "Pd", "Pd", "Pd", "Pd", "Pd", "Pd", "Pd", "Pd", "Pd", "Pd", "Pd", "Pd", "Pd", "Pd", "Pd", "Pd", "Pd", "Pd", "Pd", "Pd", "Pd", "Pd", "Pd", "Pd", "Pd"], "positions_A": [[-11.154, -10.756, 21.246], [-11.222, -8.07, 19.496], [-9.09, -9.456, 17.444], [-13.597, -6.663, 21.165], [-13.508, -4.06, 19.247], [-11.154, -5.505, 17.498], [-6.51, -10.56, 21.193], [-6.732, -7.996, 19.216], [-4.347, -9.181, 17.376], [-8.893, -6.714, 21.27], [-8.88, -4.123, 19.38], [-6.677, -5.348, 17.235], [-11.191, -2.85, 21.212], [-11.046, -0.18, 19.447], [-8.86, -1.55, 17.355], [-6.612, -2.693, 21.155], [-6.617, -0.072, 19.21], [-4.179, -1.338, 17.435], [-0.027, 0.045, 15.21], [-2.499, -1.209, 15.207], [-0.908, -4.728, 15.174], [0.681, -8.237, 15.181], [-5.02, -2.423, 15.166], [-3.431, -5.905, 15.186], [-1.821, -9.471, 15.214], [-7.53, -3.54, 15.25], [-5.902, -7.115, 15.249], [-4.308, -10.714, 15.201], [-6.373, -9.468, 13.86], [0.224, -10.649, 13.84], [-0.449, -2.362, 13.842], [1.147, -5.92, 13.836], [-4.549, -0.01, 13.84], [-2.955, -3.552, 13.823], [-1.38, -7.104, 13.831], [-7.072, -1.185, 13.852], [-5.479, -4.741, 13.83], [-3.878, -8.294, 13.846], [-5.922, -7.102, 12.455], [0.683, -8.285, 12.455], [-9.112, 0.0, 12.455], [-7.517, -3.551, 12.455], [-1.822, -9.469, 12.455], [-2.506, -1.184, 12.455], [-0.911, -4.734, 12.455], [-4.328, -10.652, 12.455], [-5.011, -2.367, 12.455], [-3.417, -5.918, 12.455], [-5.467, -4.734, 11.073], [-7.972, -5.918, 11.073], [-6.378, -9.469, 11.073], [-7.061, -1.184, 11.073], [-1.367, -7.102, 11.073], [0.228, -10.652, 11.073], [-0.456, -2.367, 11.073], [-3.872, -8.285, 11.073], [-4.556, 0.0, 11.073], [-2.961, -3.551, 11.073], [-5.011, -2.367, 9.697], [-7.517, -3.551, 9.697], [-5.922, -7.102, 9.697], [-4.328, -10.652, 9.697], [-0.911, -4.734, 9.697], [0.683, -8.285, 9.697], [-9.112, 0.0, 9.697], [-3.417, -5.918, 9.697], [-1.822, -9.469, 9.697], [-2.506, -1.184, 9.697], [-4.556, 0.0, 8.272], [-7.061, -1.184, 8.272], [-5.467, -4.734, 8.272], [-3.872, -8.285, 8.272], [-0.456, -2.367, 8.272], [-7.972, -5.918, 8.272], [-6.378, -9.469, 8.272], [-2.961, -3.551, 8.272], [-1.367, -7.102, 8.272], [0.228, -10.652, 8.272], [-1.822, -9.469, 7.0], [-4.328, -10.652, 7.0], [-5.011, -2.367, 7.0], [-3.417, -5.918, 7.0], [-9.112, 0.0, 7.0], [-7.517, -3.551, 7.0], [-5.922, -7.102, 7.0], [-2.506, -1.184, 7.0], [-0.911, -4.734, 7.0], [0.683, -8.285, 7.0]]}, "structure_after_dft": {"cell_A": [[-9.111, 0.0, 0.0], [2.278, -11.836, 0.0], [0.0, 0.0, 28.27]], "symbols": ["I", "Pb", "I", "I", "Pb", "I", "I", "Pb", "I", "I", "Pb", "I", "I", "Pb", "I", "I", "Pb", "I", "Pd", "Pd", "Pd", "Pd", "Pd", "Pd", "Pd", "Pd", "Pd", "Pd", "Pd", "Pd", "Pd", "Pd", "Pd", "Pd", "Pd", "Pd", "Pd", "Pd", "Pd", "Pd", "Pd", "Pd", "Pd", "Pd", "Pd", "Pd", "Pd", "Pd", "Pd", "Pd", "Pd", "Pd", "Pd", "Pd", "Pd", "Pd", "Pd", "Pd", "Pd", "Pd", "Pd", "Pd", "Pd", "Pd", "Pd", "Pd", "Pd", "Pd", "Pd", "Pd", "Pd", "Pd", "Pd", "Pd", "Pd", "Pd", "Pd", "Pd", "Pd", "Pd", "Pd", "Pd", "Pd", "Pd", "Pd", "Pd", "Pd", "Pd"], "positions_A": [[-9.946, -10.662, 21.395], [-10.943, -8.15, 19.969], [-9.096, -9.755, 17.473], [-12.607, -6.498, 21.951], [-12.424, -4.089, 19.982], [-10.122, -5.536, 17.646], [-5.293, -9.417, 19.622], [-7.201, -7.161, 17.563], [-3.817, -8.238, 16.469], [-8.374, -6.678, 21.104], [-7.891, -3.969, 19.589], [-5.197, -4.404, 17.247], [-9.927, -2.579, 21.496], [-9.8, 0.197, 19.602], [-7.936, -1.48, 17.157], [-5.623, -2.536, 21.218], [-4.927, -0.143, 16.718], [-2.392, -1.844, 17.844], [-0.041, -0.017, 15.275], [-2.532, -1.215, 15.242], [-0.888, -4.705, 15.179], [0.702, -8.282, 15.298], [-5.008, -2.465, 15.244], [-3.394, -5.799, 15.294], [-1.772, -9.544, 15.283], [-7.548, -3.512, 15.303], [-5.907, -7.114, 15.221], [-4.433, -10.593, 15.213], [-6.427, -9.466, 13.859], [0.225, -10.672, 13.889], [-0.451, -2.362, 13.864], [1.158, -5.942, 13.934], [-4.578, -0.027, 13.868], [-2.959, -3.561, 13.865], [-1.346, -7.091, 13.895], [-7.063, -1.162, 13.894], [-5.493, -4.756, 13.848], [-3.833, -8.269, 13.786], [-5.922, -7.102, 12.494], [0.683, -8.285, 12.494], [-9.112, 0.0, 12.494], [-7.517, -3.551, 12.494], [-1.822, -9.469, 12.494], [-2.506, -1.184, 12.494], [-0.911, -4.734, 12.494], [-4.328, -10.652, 12.494], [-5.011, -2.367, 12.494], [-3.417, -5.918, 12.494], [-5.467, -4.734, 11.12], [-7.972, -5.918, 11.12], [-6.378, -9.469, 11.12], [-7.061, -1.184, 11.12], [-1.367, -7.102, 11.12], [0.228, -10.652, 11.12], [-0.456, -2.367, 11.12], [-3.872, -8.285, 11.12], [-4.556, 0.0, 11.12], [-2.961, -3.551, 11.12], [-5.011, -2.367, 9.753], [-7.517, -3.551, 9.753], [-5.922, -7.102, 9.753], [-4.328, -10.652, 9.753], [-0.911, -4.734, 9.753], [0.683, -8.285, 9.753], [-9.112, 0.0, 9.753], [-3.417, -5.918, 9.753], [-1.822, -9.469, 9.753], [-2.506, -1.184, 9.753], [-4.556, 0.0, 8.33], [-7.061, -1.184, 8.33], [-5.467, -4.734, 8.33], [-3.872, -8.285, 8.33], [-0.456, -2.367, 8.33], [-7.972, -5.918, 8.33], [-6.378, -9.469, 8.33], [-2.961, -3.551, 8.33], [-1.367, -7.102, 8.33], [0.228, -10.652, 8.33], [-1.822, -9.469, 7.082], [-4.328, -10.652, 7.082], [-5.011, -2.367, 7.082], [-3.417, -5.918, 7.082], [-9.112, 0.0, 7.082], [-7.517, -3.551, 7.082], [-5.922, -7.102, 7.082], [-2.506, -1.184, 7.082], [-0.911, -4.734, 7.082], [0.683, -8.285, 7.082]]}}], "notes_on_the_results": {"notes": ["the two cells' works of separation differ by a factor of over 1.5, so they are bound in unlike ways, and their mean is neither one's", "in the second cell, the atoms of the sheet's lowest plane lie from 1.21 to 2.59 Å over the contact's top plane, and the barriers are means over places that differ by up to 1.40 eV", "a bond in the sheet has changed by over 10%, so the barriers only say where the free sheet's edges would lie"]}, "run_times": ["starting structure from the learned potential PET-MAD, 2 runs (78 to 88 atoms): 46 to 56 s each on 16 vCPUs (Intel Xeon).", "r²SCAN+rVV10 relaxation in our DFT code, 4 runs (78 to 88 atoms): 477 to 5,930 s each on 16 vCPUs (AMD EPYC, Intel Xeon).", "r²SCAN+rVV10 single point in our DFT code, 2 runs (78 to 88 atoms): 132 to 214 s each on 60 vCPUs (AMD EPYC).", "r²SCAN+rVV10 single points on the whole and its two parts in our DFT code, 2 runs (78 to 88 atoms): 205 to 461 s each on 16 vCPUs (AMD EPYC).", "HSE06 run on the free sheet of PbI₂ for its spin–orbit shifts, without the coupling, started from r²SCAN, in our DFT code (3 atoms): 760 s on 16 vCPUs (Intel Xeon).", "HSE06 run on the free sheet of PbI₂ for its spin–orbit shifts, with the coupling, started from r²SCAN, in our DFT code (3 atoms): 3,174 s on 16 vCPUs (Intel Xeon)."]}